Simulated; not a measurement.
{"material": "amorphous SiO₂/largely crystalline HfO₂ with an oxide layer of 75% Lu and 25% Ca", "family": "dipole layers between amorphous silica and largely crystalline hafnia", "design": {"dopant": "Ca", "codopant": "Lu", "share": 75}, "added_cations_1e14_per_cm2": {"Ca": 1.81, "Lu": 5.44}, "method": "Learned potentials made this structure. NEP89 quenched the two films, and PET-MAD relaxed them, and then, with every mass set to 25 u, melted the middle of the stack at 5000 K, held it at 3200 K for 4.5 ps, cooled it to 1400 K in 9 ps and then to 100 K, and relaxed it. r²SCAN at 500 eV (PAW, Γ point, dipole correction) then relaxed it for up to 12 steps, towards 0.12 eV/Å. Atoms tagged 0 stayed where the potentials put them, and those tagged 2 moved as one body. The undoped stacks' and crystalline oxides' values were calculated beforehand in the DFT code, with the same PAW files. A threshold shift is the vacuum step of a blank, which is the same stack with a layer of HfO₂, less this stack's.", "check_against_measurements": "This method missed its check: for six elements, differences between mean shifts were 0.32 V off, where 0.25 was allowed and predicting no change gives 0.44. That supports a large change's direction, and not its size. The other quantities are unchecked. No measured shift was compared for Ca. No measured shift was compared for Lu.", "limits": "There is no silicon channel, gate metal or fixed charge, and the layer was put at the interface by hand. The potentials have no explicit long-range electrostatics. PET-MAD's energies favour large dipoles more than r²SCAN's do, so it probably exaggerates differences between layers. The slab's free faces can set its gap. The melt's height is fixed by an assumed volume for each oxide, which the added thickness mostly repeats.", "note": "This is one small glass. Its step scatters from glass to glass by 0.6 to 1.2 V, depending on the layer, so only the mean of many is a prediction. A state's shares are as the DFT code divides it among the atoms, and another division would give other shares.", "zero_of_the_shifts": "The blank only adds HfO₂ to HfO₂, which should shift nothing, yet its vacuum step lies 0.26 ± 0.05 V from that of the stack with no layer, for an unknown cause. So the zero of these shifts is unsure by about that much, and those from the blank were mostly more negative than the measured ones.", "threshold_shift_of_all_cells_V": {"mean": -0.442, "standard_error": 0.078, "cells": 128, "mean_from_the_stack_with_no_layer": -0.178}, "r2SCAN": {"vacuum_step_hafnia_less_silica_eV": -0.534, "slab_gap_eV": 3.917, "highest_filled_state_shares": {"O": 0.82, "Si": 0.0, "Hf": 0.01, "Ca": 0.0, "Lu": 0.16}, "lowest_empty_state_shares": {"O": 0.61, "Si": 0.11, "Hf": 0.02, "Ca": 0.02, "Lu": 0.24}, "threshold_shift_V": -0.756, "largest_force_left_eV_per_angstrom": 0.845, "dopants": {"Ca": {"effective_coordination_number": 4.74, "oxygen_bond_angstrom": 2.384, "share_of_its_oxygens_on_Si": 0.27, "share_of_its_oxygens_on_Hf": 0.73}, "Lu": {"effective_coordination_number": 4.99, "oxygen_bond_angstrom": 2.209, "share_of_its_oxygens_on_Si": 0.3, "share_of_its_oxygens_on_Hf": 0.55}}, "Si_O_Si_bridges": 47, "oxygens_on_one_Si": 3, "O_O_bonds": 0}, "structure_from_the_learned_potentials": {"cell_angstrom": [10.5, 10.5, 29.0], "elements": "O Si O Si O O O Si Si Si Si O O O O O O O Si O O O O O O O O Si Si O O O Si Si Si Si O O O O O Si O Si Si O O Si O O O Si Si Si O O Si O O O O O O O O O O Si Si O O Si O O O Hf Hf O O O O Hf Hf O O Hf O O O Hf Hf O Hf O O O O O O Hf Hf Hf O Hf Hf O O O O O O O O O Hf Hf Hf O O O O Hf Hf O O O Hf O O Hf O Hf Hf O Hf O O O O Hf O O O O Ca Lu O Lu O O Lu O O O Lu O O O O Lu O Ca Lu", "tags": "0001110010001000011100110010001011000011000011100001111111001111101111101221112211222212211111211122221112111111111222212222221111212121221222221111111111111111111", "positions_angstrom": [[5.39, 8.342, 5.8], [2.246, 3.444, 5.884], [2.34, 6.485, 7.868], [2.462, 8.89, 11.523], [9.127, 5.176, 10.645], [5.996, 7.016, 13.001], [1.194, 2.421, 5.167], [0.856, 8.887, 6.383], [8.008, 4.227, 9.972], [4.861, 2.137, 6.499], [2.404, 6.354, 6.239], [0.125, 1.775, 7.492], [9.77, 9.226, 10.238], [1.341, 10.381, 5.945], [5.27, 7.155, 8.116], [6.27, 3.005, 6.511], [5.158, 4.375, 8.359], [3.334, 3.775, 10.059], [1.66, 1.238, 11.118], [3.7, 8.384, 12.44], [3.773, 2.955, 5.592], [7.704, 4.504, 8.395], [8.77, 9.813, 12.614], [3.459, 4.638, 12.636], [3.962, 6.274, 5.871], [1.108, 8.76, 7.98], [2.411, 8.032, 10.147], [6.443, 4.4, 7.364], [5.823, 9.786, 6.414], [7.312, 9.922, 5.825], [7.466, 10.358, 10.385], [1.628, 7.661, 5.644], [5.338, 8.192, 12.155], [4.157, 4.193, 14.045], [0.986, 2.712, 8.472], [5.941, 8.342, 8.972], [6.418, 5.698, 6.372], [5.719, 9.681, 8.043], [2.673, 10.478, 11.215], [10.118, 3.667, 15.376], [4.353, 1.982, 8.05], [0.433, 1.247, 5.988], [5.031, 0.62, 5.941], [8.786, 10.09, 6.378], [10.168, 9.738, 11.732], [6.135, 9.587, 12.628], [0.613, 9.337, 18.143], [1.553, 7.498, 8.882], [9.752, 8.802, 6.115], [9.444, 0.815, 5.526], [1.853, 4.984, 5.549], [2.582, 3.973, 11.484], [0.149, 5.179, 10.118], [6.8, 2.576, 11.091], [0.215, 0.761, 11.68], [2.112, 2.502, 12.014], [7.349, 10.434, 11.999], [5.419, 2.259, 10.314], [0.121, 3.906, 9.119], [8.699, 10.322, 7.993], [7.58, 8.169, 9.033], [5.411, 8.254, 10.5], [4.372, 5.542, 14.978], [0.326, 6.619, 9.438], [1.578, 1.717, 9.589], [2.088, 3.343, 7.483], [1.286, 4.926, 11.236], [8.427, 9.519, 9.359], [4.551, 3.112, 9.209], [6.799, 4.24, 11.125], [8.156, 2.588, 10.129], [5.295, 6.881, 6.514], [6.011, 0.564, 20.127], [7.722, 0.553, 23.829], [7.394, 9.303, 22.016], [4.629, 5.826, 19.759], [7.146, 0.509, 18.343], [8.371, 9.254, 17.834], [10.163, 0.558, 23.778], [4.866, 9.309, 21.82], [0.684, 7.63, 20.191], [2.051, 4.122, 18.522], [1.032, 4.053, 22.305], [2.472, 4.052, 23.831], [4.913, 7.557, 23.778], [8.868, 5.803, 23.404], [8.663, 7.584, 19.785], [7.722, 4.053, 23.833], [2.145, 2.303, 22.017], [9.873, 2.293, 19.632], [7.156, 7.494, 18.279], [3.241, 2.393, 18.066], [7.23, 4.097, 18.282], [3.502, 0.6, 19.881], [2.472, 0.552, 23.831], [8.499, 2.273, 17.969], [9.679, 7.756, 15.556], [0.742, 0.58, 20.094], [7.394, 2.304, 22.017], [3.617, 5.802, 23.406], [3.618, 9.301, 23.404], [6.282, 4.054, 22.306], [0.945, 8.828, 12.254], [9.716, 5.802, 19.74], [9.78, 9.31, 19.67], [2.144, 9.303, 22.016], [0.608, 5.877, 18.323], [6.023, 7.509, 20.105], [8.483, 5.801, 17.96], [0.723, 4.032, 20.151], [8.703, 4.023, 19.795], [3.506, 4.072, 19.986], [5.935, 2.311, 18.174], [5.896, 9.269, 18.205], [4.615, 2.345, 19.711], [1.031, 0.553, 22.305], [8.868, 2.303, 23.406], [10.163, 4.058, 23.775], [10.117, 2.31, 21.82], [6.031, 4.077, 20.112], [7.723, 7.553, 23.83], [1.032, 7.553, 22.303], [8.868, 9.303, 23.405], [2.472, 7.551, 23.829], [10.116, 9.312, 21.819], [10.116, 5.812, 21.819], [4.579, 9.314, 19.728], [6.972, 0.672, 16.224], [8.695, 0.525, 19.762], [1.975, 7.6, 18.6], [2.144, 5.801, 22.016], [2.063, 0.607, 18.392], [6.282, 7.553, 22.305], [9.622, 0.257, 15.492], [6.281, 0.552, 22.304], [5.869, 5.793, 18.126], [7.395, 5.802, 22.018], [10.163, 7.558, 23.775], [7.126, 3.903, 16.215], [3.617, 2.302, 23.407], [4.867, 2.309, 21.822], [4.912, 4.057, 23.777], [4.913, 0.554, 23.777], [4.866, 5.812, 21.821], [4.14, 7.09, 16.453], [0.679, 9.301, 15.978], [6.69, 7.445, 16.14], [8.645, 2.205, 15.854], [1.812, 7.468, 16.473], [1.926, 0.552, 16.346], [6.47, 5.678, 14.663], [3.208, 5.929, 18.261], [3.365, 2.982, 14.771], [3.474, 7.589, 20.065], [8.066, 9.208, 15.656], [7.089, 1.523, 12.314], [0.727, 2.359, 18.103], [5.704, 3.739, 13.902], [3.168, 9.25, 18.181], [1.481, 2.613, 15.728], [1.826, 4.466, 16.562], [5.311, 2.332, 15.945], [0.122, 5.821, 16.244]]}, "structure_after_r2SCAN": {"cell_angstrom": [10.5, 10.5, 29.0], "elements": "O Si O Si O O O Si Si Si Si O O O O O O O Si O O O O O O O O Si Si O O O Si Si Si Si O O O O O Si O Si Si O O Si O O O Si Si Si O O Si O O O O O O O O O O Si Si O O Si O O O Hf Hf O O O O Hf Hf O O Hf O O O Hf Hf O Hf O O O O O O Hf Hf Hf O Hf Hf O O O O O O O O O Hf Hf Hf O O O O Hf Hf O O O Hf O O Hf O Hf Hf O Hf O O O O Hf O O O O Ca Lu O Lu O O Lu O O O Lu O O O O Lu O Ca Lu", "tags": "0001110010001000011100110010001011000011000011100001111111001111101111101221112211222212211111211122221112111111111222212222221111212121221222221111111111111111111", "positions_angstrom": [[5.39, 8.342, 5.8], [2.246, 3.444, 5.884], [2.34, 6.485, 7.868], [2.401, 8.973, 11.51], [9.062, 5.307, 10.606], [5.918, 7.078, 12.803], [1.194, 2.421, 5.167], [0.856, 8.887, 6.383], [7.846, 4.406, 10.016], [4.861, 2.137, 6.499], [2.404, 6.354, 6.239], [0.125, 1.775, 7.492], [9.743, 9.291, 10.256], [1.341, 10.381, 5.945], [5.27, 7.155, 8.116], [6.27, 3.005, 6.511], [5.158, 4.375, 8.359], [3.148, 3.77, 9.89], [1.577, 1.307, 11.123], [3.621, 8.446, 12.438], [3.773, 2.955, 5.592], [7.704, 4.504, 8.395], [8.606, 9.825, 12.521], [3.502, 4.791, 12.343], [3.962, 6.274, 5.871], [1.108, 8.76, 7.98], [2.339, 8.08, 10.168], [6.443, 4.4, 7.364], [5.823, 9.786, 6.414], [7.312, 9.922, 5.825], [7.418, 10.485, 10.308], [1.628, 7.661, 5.644], [5.249, 8.276, 12.046], [4.426, 4.116, 13.514], [0.986, 2.712, 8.472], [5.941, 8.342, 8.972], [6.418, 5.698, 6.372], [5.719, 9.681, 8.043], [2.609, 10.566, 11.263], [10.428, 3.559, 14.334], [4.353, 1.982, 8.05], [0.433, 1.247, 5.988], [5.031, 0.62, 5.941], [8.786, 10.09, 6.378], [10.081, 9.823, 11.755], [5.994, 9.682, 12.508], [0.98, 9.188, 17.111], [1.553, 7.498, 8.882], [9.752, 8.802, 6.115], [9.444, 0.815, 5.526], [1.853, 4.984, 5.549], [2.497, 4.06, 11.342], [0.067, 5.216, 10.07], [6.518, 3.008, 11.449], [0.124, 0.844, 11.68], [1.986, 2.621, 11.991], [7.199, 10.566, 11.902], [5.284, 2.47, 10.475], [0.121, 3.906, 9.119], [8.699, 10.322, 7.993], [7.567, 8.191, 9.108], [5.262, 8.344, 10.418], [4.874, 5.241, 14.579], [0.29, 6.637, 9.365], [1.537, 1.69, 9.579], [2.088, 3.343, 7.483], [1.202, 5.023, 11.212], [8.394, 9.569, 9.376], [4.505, 3.144, 9.209], [6.515, 4.694, 10.873], [7.98, 2.873, 10.581], [5.295, 6.881, 6.514], [6.306, 0.441, 19.139], [8.012, 0.432, 22.811], [7.684, 9.182, 20.998], [4.92, 5.695, 18.729], [7.502, 0.381, 17.43], [8.75, 9.138, 16.967], [10.453, 0.436, 22.76], [5.156, 9.188, 20.802], [1.006, 7.481, 19.156], [2.386, 3.99, 17.462], [1.322, 3.932, 21.286], [2.761, 3.93, 22.813], [5.202, 7.436, 22.76], [9.158, 5.682, 22.386], [9.005, 7.444, 18.853], [8.012, 3.932, 22.815], [2.435, 2.182, 20.999], [10.218, 2.166, 18.621], [7.51, 7.373, 17.402], [3.539, 2.243, 17.088], [7.547, 3.944, 17.367], [3.802, 0.434, 18.85], [2.762, 0.431, 22.813], [8.823, 2.155, 17.025], [10.029, 7.621, 14.576], [1.064, 0.452, 19.059], [7.684, 2.183, 20.999], [3.907, 5.681, 22.388], [3.908, 9.18, 22.386], [6.572, 3.933, 21.288], [0.902, 8.939, 12.293], [10.059, 5.66, 18.712], [10.129, 9.184, 18.646], [2.434, 9.182, 20.998], [0.922, 5.744, 17.232], [6.313, 7.393, 19.123], [8.761, 5.652, 17.032], [1.045, 3.913, 19.094], [9.02, 3.883, 18.841], [3.809, 3.952, 18.95], [6.25, 2.146, 17.185], [6.242, 9.151, 17.226], [4.902, 2.201, 18.702], [1.321, 0.432, 21.287], [9.158, 2.182, 22.388], [10.453, 3.937, 22.757], [10.407, 2.189, 20.802], [6.326, 3.933, 19.099], [8.013, 7.432, 22.812], [1.322, 7.432, 21.285], [9.157, 9.182, 22.387], [2.762, 7.43, 22.811], [10.406, 9.191, 20.801], [10.406, 5.69, 20.801], [4.894, 9.173, 18.715], [7.389, 0.489, 15.307], [9.03, 0.414, 18.828], [2.296, 7.449, 17.579], [2.434, 5.68, 20.998], [2.391, 0.449, 17.362], [6.572, 7.432, 21.287], [10.08, 0.182, 14.594], [6.571, 0.431, 21.286], [6.215, 5.675, 17.144], [7.685, 5.681, 21.0], [10.453, 7.437, 22.757], [7.461, 3.719, 15.251], [3.907, 2.181, 22.388], [5.157, 2.187, 20.804], [5.202, 3.936, 22.759], [5.203, 0.433, 22.759], [5.156, 5.69, 20.803], [4.496, 7.282, 15.438], [1.111, 9.155, 14.902], [7.121, 7.391, 15.298], [9.012, 2.08, 14.899], [2.193, 7.311, 15.395], [2.375, 0.373, 15.309], [6.916, 5.611, 14.176], [3.524, 5.805, 17.218], [3.802, 2.734, 14.019], [3.766, 7.456, 19.047], [8.456, 9.096, 14.776], [6.959, 1.577, 12.404], [1.038, 2.198, 17.021], [5.914, 3.641, 12.964], [3.54, 9.068, 17.112], [1.769, 2.394, 14.709], [2.192, 4.284, 15.479], [5.698, 1.944, 14.98], [0.584, 5.695, 15.123]]}, "run_times": ["melt and quench of 2 cells with the learned potential PET-MAD, 64 runs (163 atoms): 2,431 to 6,362 s each on 4 vCPUs (AMD EPYC, Intel Xeon).", "r²SCAN relaxation, 128 runs (163 atoms): 152 to 1,458 s each on 16 vCPUs (AMD EPYC, Intel Xeon).", "HSE06 single point, 4 runs (163 atoms): 861 to 1,273 s each on 16 vCPUs (AMD EPYC, Intel Xeon)."]}